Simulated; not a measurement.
{"formula": "Ca3Pd3Sn", "space_group": "Cmcm", "property": "electric field gradients and quadrupole couplings", "method": {"name": "r²SCAN", "program": "our DFT code", "known_error": "In our tests on 74 crystals, 83 quadrupole couplings of various elements lay typically 10% from the measured ones, and within 25% four times in five, though small ones can be far off."}, "notes": ["The gradients are for atoms at rest. Vzz is the tensor's principal value of largest size. A coupling is the size of eQVzz/h, for the isotope's tabulated quadrupole moment Q (Stone, IAEA, INDC(NDS)-0833, 2021). A site's number counts its element's sites in the structure's order.", "Spin–orbit coupling is left out, which can move the gradients at and beside Sn. In our tests it moved some heavy elements' by next to nothing, and Bi's in Bi₂Se₃ by over half."], "caution": "Some of these results are doubtful; see the notes after them.", "values": {"sites": {"Ca1": {"Vzz_1e21_V_per_m2": 0.7, "asymmetry": 0.11, "Vzz_axis": "along b (towards a neighbouring Pd)", "isotope": "43Ca", "quadrupole_coupling_size_MHz": 0.691, "highest_NQR_line_MHz": 0.148}, "Ca2": {"Vzz_1e21_V_per_m2": 2.25, "asymmetry": 0.42, "Vzz_axis": "at 60° to its shortest bond (to Pd)", "isotope": "43Ca", "quadrupole_coupling_size_MHz": 2.22, "highest_NQR_line_MHz": 0.466}, "Pd1": {"Vzz_1e21_V_per_m2": 7.75, "asymmetry": 0.92, "isotope": "105Pd", "quadrupole_coupling_size_MHz": 124, "highest_NQR_line_MHz": 33.1}, "Pd2": {"Vzz_1e21_V_per_m2": 8.55, "asymmetry": 0.39, "isotope": "105Pd", "quadrupole_coupling_size_MHz": 136, "highest_NQR_line_MHz": 39.8}, "Sn": {"Vzz_1e21_V_per_m2": 5.74, "asymmetry": 0.13}}}, "structure": {"cell": {"a": 4.363, "b": 10.694, "c": 13.974}, "sites": [["Ca", "4c", 0, 0.0125, 0.25], ["Ca", "8f", 0, 0.2924, 0.1042], ["Pd", "4c", 0, 0.7258, 0.25], ["Pd", "8f", 0, 0.419, 0.5935], ["Sn", "4a", 0, 0, 0]], "relaxed_in": "r²SCAN", "starting_structure": "a calculated one from the Alexandria database"}, "ground_state": {"method": "r²SCAN", "program": "our DFT code", "energy_above_hull_meV_per_atom": 36, "magnetic_order": "none"}, "notes_on_the_results": {"notes": ["The gradient at Pd1 and Pd2 is what is left of large parts that cancel. In our repeats of gradients over 0.3 × 10²¹ V/m² that passed our other checks, our DFT code's and VASP's sizes differed by over a quarter at 3 of 36 sites of Pd and 12 of 55 of Pt.", "At Pd1, Pd2 and Sn, a coarser mesh of k-points may change the gradient by up to a quarter, or by 0.04 × 10²¹ V/m² where it is small.", "Where the asymmetry is near 1, Vzz's sign and axis say little."]}, "run_times": {"this_property": ["Our DFT code, r²SCAN single point with electric field gradients, 2 runs (14 atoms): 19 s (288 k-points) and 31 s (648 k-points) on 16 vCPUs."]}}